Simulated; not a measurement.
{"formula": "TaNb2Te4S2", "space_group": "P3m1", "property": "plasma frequency and Fermi velocity", "method": {"name": "r²SCAN+rVV10", "program": "The DFT code and BoltzTraP2 26.3.1", "known_error": "In our tests on 28 metals, its plasma frequencies missed the measured ones by 13% in the median and were mostly too high, most of all in the magnets Fe and FeSn, at 1.7 and 2.6 times the measured."}, "notes": ["BoltzTraP2 interpolated the bands from 4918 irreducible k-points. The sums over the Fermi surface are at 300 K, without spin–orbit coupling. The plasma frequency is Drude's, unscreened. All electrons are taken to have one mean free path λ, which isn't calculated. Correlations that make electrons heavier are left out.", "These are the figures of the magnetic order that is given, and can change much with that order.", "The remaining notes are on the crystal's structure and ground state.", "r²SCAN+rVV10 can give a metal moments that are too large, or that the real one lacks, and can choose the wrong order."], "caution": "The crystal's structure or ground state is in some doubt; see the notes after the results.", "structure": {"cell": {"a": 3.538, "c": 21.027}, "sites": [["Ta", "1a", 0, 0, 0], ["Nb", "1a", 0, 0, 0.342], ["Nb", "1b", "1/3", "2/3", 0.6849], ["Te", "1a", 0, 0, 0.5951], ["Te", "1a", 0, 0, 0.7748], ["Te", "1b", "1/3", "2/3", 0.2521], ["Te", "1b", "1/3", "2/3", 0.4318], ["S", "1b", "1/3", "2/3", 0.0709], ["S", "1b", "1/3", "2/3", 0.9287]], "relaxed_in": "r²SCAN+rVV10", "starting_structure": "a calculated one from the Alexandria database"}, "values": {"plasma_frequency_eV": 1.77, "rms_fermi_velocity_1e5_m_per_s": 2.2, "resistivity_times_mean_free_path_1e-16_ohm_m2": 42.5, "lowest_plasma_frequency_eV": 0.41, "highest_plasma_frequency_eV": 2.15, "resistivity_times_mean_free_path_along_best_axis_1e-16_ohm_m2": 29.4, "resistivity_times_mean_free_path_along_worst_axis_1e-16_ohm_m2": 375, "spin_polarisation_of_current_percent": 29}, "ground_state": {"method": "r²SCAN+rVV10", "program": "dft", "energy_above_hull_meV_per_atom": 108, "magnetic_order": "ferrimagnetic", "kind_of_order_is_decided_in_this_method": false}, "notes_on_the_results": {"notes": ["The plasma frequency is 2.15 eV in the ab plane and 0.41 along c, with a root mean square of 1.77.", "The resistivity times λ is 29.4 × 10⁻¹⁶ Ω m² in the ab plane and 375 along c, with a harmonic mean of 42.5.", "The mean plasma frequency is 1.42 eV for the majority spin and 1.06 eV for the minority spin, which add in squares. In these sums the two spins have 0.17 and 0.46 states per eV and atom, with root-mean-square velocities of 3.39 and 1.54 × 10⁵ m/s. With one relaxation time, the current's spin polarisation is 29%, in favour of the majority spin.", "The remaining notes are on the crystal's structure and ground state.", "The magnetic order is undecided, since the lowest states are too close to rank with confidence."]}, "run_times": {"this_property": ["r²SCAN+rVV10 single point with band energies, 18 runs (9 atoms, 450 k-points, spin-polarised): from 29 s (bands at 48 k-points) to 2.0 min (bands at 694 k-points) on 16 vCPUs (AMD EPYC), summing to 23 min.", "BoltzTraP2, band interpolation and Boltzmann transport, 5 runs (9 atoms, 14 bands): from 5 s (122 irreducible k-points) to 27 s (2,083 irreducible k-points) on 4 vCPUs (Intel Xeon), summing to 52 s.", "BoltzTraP2, band interpolation and Boltzmann transport (9 atoms, 14 bands, 4,918 irreducible k-points): 1.7 min on 32 vCPUs (AMD EPYC).", "Together these used 7.1 vCPU-hours."]}}